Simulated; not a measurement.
{"formula": "Rb4LiCd3F12", "space_group": "Im-3m", "property": "magnetic ground state among collinear orders", "method": {"name": "r²SCAN", "program": "dft", "known_error": "On oxides and halides that come out as metals without a U in our tests, it told rightly whether a magnet has a net moment or is an antiferromagnet in 25 of 44, and gave moments to 32 of 38 that have no magnetic order. Its competing phases and elements may have used any of our builds. Put on one zero, their energies agreed within 0.13 meV per atom in nine of ten, but about one magnetic run in fifty ended in another state."}, "notes": ["The moments are spins alone, and a site's is that within a sphere whose radius is about 0.4 of its atom's shortest bond.", "A label such as F1 counts that element's sites, in the structure's order.", "Without a U, r²SCAN can turn an insulating oxide or halide with moments into a metal.", "r²SCAN can give a metal moments that are too large, or that the real one lacks, and can choose the wrong order."], "caution": "Some of these results are doubtful; see the notes after them.", "structure": {"cell": {"a": 8.657}, "sites": [["Rb", "8c", 0.25, 0.25, 0.25], ["Li", "2a", 0, 0, 0], ["Cd", "6b", 0, 0.5, 0.5], ["F", "12d", 0.25, 0, 0.5], ["F", "12e", 0.2496, 0, 0]], "relaxed_in": "r²SCAN", "starting_structure": "a calculated one from the Alexandria database"}, "values": {"magnetic_order": "ferromagnetic", "kind_of_order_is_decided_in_this_method": true, "net_moment_μB_per_formula_unit": 1.0, "magnetisation_T": 0.036, "site_moments_μB": {"Cd": 0.08, "F1": 0.06, "F2": 0.08}, "spin_polarisation_at_fermi_level_percent": -95, "whole_band_gap_of_the_insulating_spin_eV": 5.11, "list_of_orders": [{"order": "parallel spins", "energy_meV_per_magnetic_atom": 0}, {"order": "no moments", "energy_meV_per_magnetic_atom": 8.2}]}, "ground_state": {"method": "r²SCAN", "program": "dft", "energy_above_hull_meV_per_atom": 14}, "notes_on_the_results": {"notes": ["By their coarse meshes of k-points, the list's energies can be several meV off.", "The polarisation is averaged over about 0.1 eV, and is negative since it favours the minority spin.", "The pairs that F bridges at over 140° are Cd–F–Cd at 4.33 Å (180°).", "This is the lowest state found from five collinear starts. The list's distances and energies, per Cd, are from rougher runs with fewer k-points, on the structure relaxed from parallel spins. With the full k-points, and relaxed only where that promised a gain, the best other state lies 12.8 meV per Cd higher.", "The ground state's Fermi level lies about 0.2 eV below a gap of about 4.8 eV, with 1 hole between them for every 20 atoms. A functional without exact exchange, or a high symmetry, can spread out a carrier that the real crystal traps. It is a half-metal, with its gap in the majority spin. The polarisation's average reaches an edge of that gap, so the polarisation isn't a half-metal's 100% in the other spin, and the crystal may only be near one."]}}